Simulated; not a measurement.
{"material": "amorphous SiO₂/largely crystalline HfO₂ with an oxide layer of 75% Ca and 25% In", "family": "dipole layers between amorphous silica and largely crystalline hafnia", "design": {"dopant": "In", "codopant": "Ca", "share": 75}, "added_cations_1e14_per_cm2": {"Ca": 5.44, "In": 1.81}, "method": "Learned potentials made this structure. NEP89 quenched the two films, and PET-MAD relaxed them, and then, with every mass set to 25 u, melted the middle of the stack at 5000 K, held it at 3200 K for 4.5 ps, cooled it to 1400 K in 9 ps and then to 100 K, and relaxed it. r²SCAN at 500 eV (PAW, Γ point, dipole correction) then relaxed it for up to 12 steps, towards 0.12 eV/Å. Atoms tagged 0 stayed where the potentials put them, and those tagged 2 moved as one body. The undoped stacks' and crystalline oxides' values were calculated beforehand in the DFT code, with the same PAW files. A threshold shift is the vacuum step of a blank, which is the same stack with a layer of HfO₂, less this stack's.", "check_against_measurements": "This method missed its check: for six elements, differences between mean shifts were 0.32 V off, where 0.25 was allowed and predicting no change gives 0.44. That supports a large change's direction, and not its size. The other quantities are unchecked. No measured shift was compared for Ca. No measured shift was compared for In.", "limits": "There is no silicon channel, gate metal or fixed charge, and the layer was put at the interface by hand. The potentials have no explicit long-range electrostatics. PET-MAD's energies favour large dipoles more than r²SCAN's do, so it probably exaggerates differences between layers. The slab's free faces can set its gap. The melt's height is fixed by an assumed volume for each oxide, which the added thickness mostly repeats.", "note": "This is one small glass. Its step scatters from glass to glass by 0.6 to 1.2 V, depending on the layer, so only the mean of many is a prediction. A state's shares are as the DFT code divides it among the atoms, and another division would give other shares.", "zero_of_the_shifts": "The blank only adds HfO₂ to HfO₂, which should shift nothing, yet its vacuum step lies 0.26 ± 0.05 V from that of the stack with no layer, for an unknown cause. So the zero of these shifts is unsure by about that much, and those from the blank were mostly more negative than the measured ones.", "threshold_shift_of_all_cells_V": {"mean": -0.703, "standard_error": 0.071, "cells": 127, "mean_from_the_stack_with_no_layer": -0.442}, "r2SCAN": {"vacuum_step_hafnia_less_silica_eV": -0.4, "slab_gap_eV": 4.099, "highest_filled_state_shares": {"O": 0.95, "Si": 0.0, "Hf": 0.05, "Ca": 0.0, "In": 0.0}, "lowest_empty_state_shares": {"O": 0.61, "Si": 0.11, "Hf": 0.14, "Ca": 0.09, "In": 0.05}, "threshold_shift_V": -1.014, "largest_force_left_eV_per_angstrom": 3.126, "dopants": {"Ca": {"effective_coordination_number": 4.9, "oxygen_bond_angstrom": 2.346, "share_of_its_oxygens_on_Si": 0.76, "share_of_its_oxygens_on_Hf": 0.38}, "In": {"effective_coordination_number": 5.35, "oxygen_bond_angstrom": 2.122, "share_of_its_oxygens_on_Si": 0.36, "share_of_its_oxygens_on_Hf": 0.64}}, "Si_O_Si_bridges": 41, "oxygens_on_one_Si": 14, "O_O_bonds": 0}, "structure_from_the_learned_potentials": {"cell_angstrom": [10.5, 10.5, 29.0], "elements": "O O O O O Si Si O Si Si Si O Si Si O O O Si O Si Si O O Si Si Si O O O O O Si O O O O O O O O Si O O O Si O O O O O O O O Si O O O Si Si O Si Si Si O Si O Si O O O O O Hf O O O Hf O Hf O O O O O O O Hf O O O Hf Hf O O O O Hf O O O O O O Hf Hf O Hf O Hf O O Hf O O Hf Hf O O Hf O Hf O Hf O Hf O Hf O O Hf O Hf O O Hf O O O O O O O Hf Hf O O Ca O Ca O O O Ca O O In O Ca In Ca Ca", "tags": "10101100000011110010110100110001001100111010000101011100101101001011011021122222121211221221222121211111111222211122211221121112221212122121121111111111111111111", "positions_angstrom": [[2.284, 6.167, 13.226], [6.463, 9.793, 5.401], [8.993, 2.81, 12.549], [7.145, 3.904, 5.782], [6.572, 8.986, 9.961], [9.317, 0.827, 9.14], [5.062, 9.721, 6.239], [4.737, 3.018, 6.325], [2.286, 0.317, 6.318], [1.471, 7.931, 7.587], [6.609, 5.971, 8.674], [3.157, 4.156, 8.055], [4.271, 4.278, 15.347], [9.125, 4.387, 12.133], [0.969, 8.068, 9.169], [2.264, 3.54, 12.805], [5.326, 6.929, 8.299], [5.747, 4.28, 6.516], [2.976, 9.625, 12.586], [3.699, 2.698, 7.514], [10.377, 8.579, 10.283], [5.283, 3.554, 10.939], [3.79, 0.089, 5.682], [1.697, 4.903, 12.298], [8.681, 3.822, 6.35], [6.807, 9.943, 8.668], [9.896, 10.071, 9.921], [3.495, 5.725, 15.569], [4.597, 8.189, 6.129], [6.177, 4.528, 8.067], [0.676, 4.201, 8.694], [4.319, 2.408, 10.308], [8.748, 3.639, 7.969], [8.982, 10.395, 5.462], [0.068, 5.042, 12.475], [6.82, 6.281, 10.241], [1.889, 9.407, 7.03], [8.011, 6.479, 7.953], [9.786, 2.176, 9.858], [7.65, 0.752, 9.179], [2.163, 4.139, 9.43], [4.516, 2.015, 8.734], [4.416, 7.784, 17.802], [9.978, 0.842, 7.678], [9.97, 1.032, 6.062], [5.452, 10.163, 7.778], [8.366, 7.775, 5.639], [2.7, 2.798, 10.202], [2.732, 6.909, 7.335], [0.961, 0.734, 12.462], [0.962, 0.732, 5.454], [2.535, 0.396, 15.341], [4.686, 1.121, 11.239], [1.908, 9.402, 15.35], [9.45, 2.54, 5.702], [2.49, 1.681, 7.192], [6.459, 7.841, 12.204], [7.912, 9.303, 5.98], [1.378, 9.677, 12.658], [8.927, 7.816, 10.588], [9.066, 6.73, 6.694], [7.324, 7.754, 10.856], [4.341, 6.862, 6.99], [4.889, 5.607, 6.085], [2.262, 6.528, 14.818], [9.337, 5.275, 6.012], [9.718, 3.687, 9.261], [0.672, 8.604, 11.665], [0.046, 7.358, 7.024], [2.121, 5.23, 10.673], [9.05, 4.524, 10.468], [7.828, 9.237, 7.614], [9.642, 9.402, 22.059], [6.003, 9.699, 16.155], [8.164, 0.416, 13.857], [0.255, 0.652, 21.78], [6.973, 7.652, 23.15], [5.822, 2.402, 23.589], [4.382, 2.4, 22.07], [3.014, 9.394, 23.532], [9.402, 9.483, 19.937], [0.57, 5.902, 23.595], [2.884, 8.072, 14.948], [5.822, 5.905, 23.589], [9.451, 5.865, 19.948], [6.368, 1.052, 18.349], [6.974, 4.153, 23.155], [3.013, 5.897, 23.543], [7.013, 9.156, 19.098], [0.255, 4.15, 21.783], [9.639, 2.402, 22.062], [2.981, 7.61, 19.406], [2.977, 0.65, 21.584], [5.502, 4.15, 21.774], [3.014, 2.392, 23.548], [1.669, 6.402, 18.59], [9.641, 5.902, 22.058], [9.034, 0.464, 17.681], [0.57, 2.399, 23.599], [7.839, 5.035, 12.863], [6.152, 3.964, 18.994], [3.056, 3.11, 17.911], [6.417, 6.412, 16.487], [6.92, 0.814, 15.274], [0.247, 5.778, 17.45], [5.596, 1.456, 14.067], [9.483, 2.5, 17.211], [5.504, 7.648, 21.764], [4.385, 5.898, 22.069], [2.98, 7.638, 21.584], [8.261, 2.406, 23.527], [8.433, 7.652, 19.425], [7.835, 2.486, 16.021], [4.268, 6.099, 19.85], [1.722, 7.647, 23.169], [1.72, 4.147, 23.175], [8.23, 4.152, 21.57], [5.167, 4.111, 16.734], [5.426, 5.826, 18.1], [8.23, 0.656, 21.57], [6.971, 0.653, 23.153], [9.615, 7.553, 17.842], [2.728, 0.561, 19.489], [8.261, 9.403, 23.52], [4.879, 2.555, 18.271], [4.169, 2.083, 20.029], [8.003, 0.507, 19.397], [2.978, 4.14, 21.591], [0.571, 9.4, 23.596], [4.387, 9.398, 22.061], [0.789, 9.306, 14.156], [1.722, 0.648, 23.171], [8.842, 2.472, 19.43], [0.258, 7.653, 21.775], [8.045, 4.423, 19.457], [5.822, 9.402, 23.583], [8.262, 5.906, 23.522], [1.72, 9.284, 19.55], [8.232, 7.65, 21.568], [3.887, 0.612, 17.797], [4.216, 9.481, 19.882], [5.5, 0.652, 21.768], [2.007, 2.118, 16.593], [5.335, 9.664, 18.078], [0.9, 6.236, 15.62], [1.407, 8.929, 16.767], [3.24, 1.61, 13.33], [7.011, 6.278, 19.209], [4.814, 9.457, 11.567], [0.638, 3.728, 17.168], [1.162, 1.114, 18.256], [8.818, 4.547, 17.571], [5.718, 5.39, 12.143], [0.096, 1.823, 15.614], [3.274, 3.025, 15.24], [9.981, 1.384, 13.685], [5.336, 4.545, 14.168], [6.712, 2.15, 12.255], [0.148, 9.608, 18.134], [5.143, 7.749, 15.412], [7.324, 4.695, 15.355]]}, "structure_after_r2SCAN": {"cell_angstrom": [10.5, 10.5, 29.0], "elements": "O O O O O Si Si O Si Si Si O Si Si O O O Si O Si Si O O Si Si Si O O O O O Si O O O O O O O O Si O O O Si O O O O O O O O Si O O O Si Si O Si Si Si O Si O Si O O O O O Hf O O O Hf O Hf O O O O O O O Hf O O O Hf Hf O O O O Hf O O O O O O Hf Hf O Hf O Hf O O Hf O O Hf Hf O O Hf O Hf O Hf O Hf O Hf O O Hf O Hf O O Hf O O O O O O O Hf Hf O O Ca O Ca O O O Ca O O In O Ca In Ca Ca", "tags": "10101100000011110010110100110001001100111010000101011100101101001011011021122222121211221221222121211111111222211122211221121112221212122121121111111111111111111", "positions_angstrom": [[2.785, 6.007, 12.893], [6.463, 9.793, 5.401], [9.103, 3.534, 12.78], [7.145, 3.904, 5.782], [6.644, 9.028, 10.0], [9.304, 0.84, 9.142], [5.062, 9.721, 6.239], [4.737, 3.018, 6.325], [2.286, 0.317, 6.318], [1.471, 7.931, 7.587], [6.609, 5.971, 8.674], [3.157, 4.156, 8.055], [5.069, 4.081, 14.829], [9.2, 4.988, 12.01], [0.984, 8.087, 9.154], [1.527, 3.456, 12.709], [5.326, 6.929, 8.299], [5.747, 4.28, 6.516], [3.2, 9.663, 12.16], [3.699, 2.698, 7.514], [10.407, 8.597, 10.281], [5.281, 3.833, 10.746], [3.79, 0.089, 5.682], [1.647, 5.025, 12.155], [8.681, 3.822, 6.35], [6.807, 9.943, 8.668], [9.894, 10.085, 9.909], [4.61, 5.686, 14.632], [4.597, 8.189, 6.129], [6.177, 4.528, 8.067], [0.676, 4.201, 8.694], [4.427, 2.559, 10.256], [8.748, 3.639, 7.969], [8.982, 10.395, 5.462], [0.132, 5.722, 12.264], [6.81, 6.349, 10.231], [1.889, 9.407, 7.03], [8.011, 6.479, 7.953], [9.717, 2.211, 9.904], [7.643, 0.784, 9.128], [2.174, 4.125, 9.401], [4.516, 2.015, 8.734], [5.34, 7.614, 17.327], [9.978, 0.842, 7.678], [9.97, 1.032, 6.062], [5.452, 10.163, 7.778], [8.366, 7.775, 5.639], [2.768, 2.837, 10.246], [2.732, 6.909, 7.335], [1.208, 0.675, 12.239], [0.962, 0.732, 5.454], [3.246, 0.352, 14.899], [4.875, 1.396, 11.28], [2.788, 9.297, 14.966], [9.45, 2.54, 5.702], [2.49, 1.681, 7.192], [6.586, 7.949, 12.269], [7.912, 9.303, 5.98], [1.634, 9.633, 12.491], [8.981, 7.804, 10.57], [9.066, 6.73, 6.694], [7.388, 7.777, 10.878], [4.341, 6.862, 6.99], [4.889, 5.607, 6.085], [3.16, 6.473, 14.415], [9.337, 5.275, 6.012], [9.72, 3.711, 9.248], [0.728, 8.604, 11.641], [0.046, 7.358, 7.024], [2.156, 5.243, 10.571], [9.107, 4.681, 10.373], [7.828, 9.237, 7.614], [10.633, 9.279, 21.562], [7.119, 9.422, 15.711], [8.945, 0.695, 13.324], [1.246, 0.529, 21.283], [7.965, 7.528, 22.653], [6.814, 2.279, 23.092], [5.374, 2.277, 21.573], [4.005, 9.27, 23.035], [10.37, 9.35, 19.447], [1.561, 5.779, 23.098], [3.787, 8.019, 14.393], [6.814, 5.782, 23.092], [10.425, 5.72, 19.393], [7.349, 0.875, 17.809], [7.966, 4.029, 22.658], [4.004, 5.774, 23.046], [7.965, 9.016, 18.668], [1.247, 4.027, 21.286], [10.631, 2.279, 21.565], [3.929, 7.51, 18.95], [3.968, 0.527, 21.087], [6.494, 4.027, 21.277], [4.005, 2.269, 23.051], [2.58, 6.24, 18.316], [10.632, 5.779, 21.561], [9.993, 0.342, 17.216], [1.562, 2.276, 23.102], [7.973, 5.78, 12.626], [7.071, 3.836, 18.433], [3.986, 2.804, 17.477], [7.304, 6.248, 15.988], [7.784, 0.651, 14.857], [1.142, 5.624, 17.217], [6.232, 0.994, 13.792], [10.258, 2.415, 16.781], [6.495, 7.525, 21.267], [5.377, 5.775, 21.572], [3.971, 7.515, 21.087], [9.253, 2.283, 23.03], [9.372, 7.533, 18.951], [8.544, 2.379, 15.654], [5.23, 5.981, 19.382], [2.714, 7.524, 22.672], [2.712, 4.024, 22.678], [9.222, 4.029, 21.073], [5.861, 4.021, 16.249], [6.332, 5.71, 17.63], [9.221, 0.533, 21.073], [7.962, 0.53, 22.656], [10.578, 7.465, 17.372], [3.745, 0.43, 18.98], [9.253, 9.28, 23.023], [5.868, 2.36, 17.749], [5.231, 1.927, 19.522], [8.954, 0.359, 18.916], [3.969, 4.017, 21.094], [1.563, 9.277, 23.1], [5.378, 9.275, 21.564], [1.443, 9.135, 14.042], [2.714, 0.525, 22.674], [9.706, 2.354, 18.947], [1.25, 7.53, 21.278], [8.924, 4.307, 18.991], [6.814, 9.279, 23.086], [9.254, 5.783, 23.025], [2.694, 9.173, 19.138], [9.224, 7.527, 21.071], [4.904, 0.382, 17.289], [5.206, 9.34, 19.399], [6.492, 0.529, 21.271], [2.766, 2.042, 16.195], [6.312, 9.449, 17.581], [2.014, 6.06, 15.44], [2.579, 8.767, 16.447], [3.196, 1.695, 12.891], [7.941, 6.163, 18.729], [5.276, 9.824, 12.012], [1.488, 3.576, 16.979], [2.117, 0.895, 17.784], [9.652, 4.442, 17.091], [5.648, 5.537, 12.089], [0.859, 1.926, 15.158], [3.83, 3.087, 14.687], [10.558, 2.07, 13.216], [6.158, 3.945, 13.654], [6.901, 2.404, 12.187], [1.136, 9.446, 17.668], [6.289, 7.634, 14.718], [8.159, 4.544, 14.906]]}, "run_times": ["melt and quench of 2 cells with the learned potential PET-MAD, 64 runs (161 atoms): 2,178 to 7,550 s each on 4 vCPUs (AMD EPYC, Intel Xeon).", "r²SCAN relaxation, 127 runs (161 atoms): 115 to 838 s each on 16 vCPUs (AMD EPYC, Intel Xeon).", "HSE06 single point, 4 runs (161 atoms): 594 to 730 s each on 16 vCPUs (AMD EPYC)."]}